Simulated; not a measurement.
{"formula": "CePtH5", "space_group": "Imm2", "property": "relaxed structure and formation energy", "method": {"name": "r²SCAN", "program": "dft", "known_error": "On compounds other than oxides and halides in our tests, it missed measured formation enthalpies by 0.06 eV per atom and volumes by 1.6% on average. Its competing phases and elements may have used any of our builds. Put on one zero, their energies agreed within 0.13 meV per atom in nine of ten, but about one magnetic run in fifty ended in another state."}, "notes": ["The values with spin–orbit coupling rest on a further run, with no atom moved and the spins started along c. All the others leave it out.", "The hull is built from a list of measured and predicted phases of these elements, in the same method. Most of those were relaxed by a learned potential and then loosely by DFT, which in a few left the potential's cell as it was.", "In our tests the cohesive energies of 22 transition metals missed by 0.4 eV per atom on average, and a compound carries its elements' errors in proportion.", "The formation energy leaves out zero-point energy, which matters with so much hydrogen.", "A label such as H1 counts that element's sites, in the structure's order.", "The formation energy is relative to fcc Ce, fcc Pt and H₂ molecules.", "Our list of phases has no other structure of this formula, so none was compared.", "r²SCAN leaves the 4f electron of trivalent Ce at the Fermi level, which can make an insulator a metal. A partly filled 4f shell has several states in r²SCAN, and a calculation can end in one that is up to 0.1 eV per atom above the lowest.", "Its gap is called direct or indirect in the zone of the magnetic cell, which is twice as large as the crystal's primitive cell and folds its bands.", "Beside the open 4f shell of trivalent Ce, Eu or Yb, the gap in r²SCAN usually opens at the 4f levels, and was 4 to 8 times too narrow in our tests on five oxides.", "r²SCAN can choose the wrong magnetic order, or give one to a crystal that really has none.", "The moment on Ce is the spin alone, without the orbital moment, which opposes the spin and is usually larger."], "structure": {"cell": {"a": 4.563, "b": 6.71, "c": 4.7}, "sites": [["Ce", "2a", 0, 0, 0], ["Pt", "2b", 0, 0.5, -0.0115], ["H", "2b", 0, 0.5, 0.3669], ["H", "8e", 0.2377, 0.1665, 0.468]], "relaxed_in": "r²SCAN", "before_relaxation": {"source": "a guess, made by putting other elements into another crystal's structure, and relaxing or resizing it with learned potentials", "space_group": "Imm2", "cell": {"a": 4.862, "b": 6.848, "c": 4.268}, "sites": [["Ce", "2a", 0, 0, 0], ["Pt", "2b", 0, 0.5, 0.0114], ["H", "2b", 0, 0.5, 0.4394], ["H", "8e", 0.2491, 0.1632, 0.4975]]}}, "values": {"formation_energy_eV_per_atom": -0.522, "energy_above_hull_meV_per_atom": 0, "cohesive_energy_eV_per_atom": 3.57, "band_gap_eV": 0.17, "gap_is_direct": true, "least_direct_gap_eV": 0.17, "density_g_per_cm3": 7.85, "volume_Å3_per_atom": 10.28, "magnetic_order": "antiferromagnetic", "kind_of_order_is_decided_in_this_method": true, "net_moment_μB_per_formula_unit": 0.0, "formation_energy_with_spin_orbit_eV_per_atom": -0.521, "band_gap_with_spin_orbit_eV": 0.18, "dimensions_of_bonding": 3, "is_polar": true, "nearest_neighbours_Å": {"Pt–H": 1.64, "Ce–H": 2.37}, "neighbours": {"Ce": "14 H at 2.37 to 2.95 Å and 6 Pt (2 at 3.24, 2 at 3.31 and 2 at 3.36 Å)", "Pt": "5 H (4 at 1.64 and 1 at 1.78 Å) and 6 Ce (2 at 3.24, 2 at 3.31 and 2 at 3.36 Å) [PtH₅ square pyramid]", "H1": "1 Pt at 1.78 Å and 2 Ce at 2.37 Å", "H2": "1 Pt at 1.64 Å and 3 Ce (1 at 2.54, 1 at 2.70 and 1 at 2.95 Å)"}, "lowest_mixture_of_other_formulas": [{"formula": "CePtH6", "space_group": "R-3m", "share_of_atoms": 0.571, "formation_energy_eV_per_atom": -0.439, "structure_is_from": "Alexandria"}, {"formula": "CePtH4", "space_group": "Immm", "share_of_atoms": 0.429, "formation_energy_eV_per_atom": -0.585, "structure_is_from": "Alexandria"}], "energy_above_that_mixture_meV_per_atom": -20}, "notes_on_the_results": {"notes": ["DFT reaches this structure both by itself and after a learned potential has taken the relaxation's first steps. No distortion of lower symmetry was looked for, except any that an order of spins or orbitals brings, so the crystal may be unstable against one.", "Through its 14 H, Ce shares faces with 2 Ce and 2 Pt, edges with 8 Ce and 4 Pt, and corners with 2 Ce. Through its 5 H, Pt shares faces with 2 Ce, and edges with 4 Ce.", "Spin–orbit coupling changes the gap by at most a third, and on average narrows the direct gaps by under a third of the least one, so the bands are taken not to be inverted by it."]}, "run_times": {"relaxation_and_ground_state": ["The learned potential PET-MAD, first guess at the structure, which DFT may not use (7 atoms): 13 s on 4 vCPUs (Intel Xeon).", "r²SCAN single point, 5 runs (spin-polarised): from 10 s (7 atoms, 144 k-points) to 70 s (14 atoms, 256 k-points, light settings) on 4 vCPUs, summing to 3.2 min.", "r²SCAN single point, 11 runs (spin-polarised): from 9 s (14 atoms, 256 k-points, light settings) to 1.8 min (28 atoms, 128 k-points, light settings) on 16 vCPUs, summing to 7.8 min.", "r²SCAN relaxation, 2 runs (7 atoms, spin-polarised): 33 s (8×8×8 k-mesh, 3 steps) and 2.3 min (600 k-points, 16 steps) on 16 vCPUs (Intel Xeon).", "r²SCAN relaxation, 2 runs (7 atoms, spin-polarised): 33 s (192 k-points, 2 steps) and 48 s (240 k-points, 6 steps) on 4 vCPUs.", "r²SCAN single point (7 atoms, 8×8×8 k-mesh, light settings): 7 s on 4 vCPUs (Intel Xeon).", "r²SCAN single point with band energies, 2 runs (14 atoms, 720 k-points, spin-polarised): 57 s (bands at 236 k-points) and 78 s (bands at 10 k-points) on 16 vCPUs.", "r²SCAN single point with band energies (14 atoms, 96 k-points, bands at 11 k-points, spin-polarised): 68 s on 4 vCPUs (Intel Xeon).", "r²SCAN+SOC single point with band energies, 2 runs (14 atoms, 96 k-points): 2.2 min (bands at 11 k-points) and 3.6 min (with a search for the band edges over many further k-points) on 16 vCPUs (Intel Xeon).", "Together these used 5.4 vCPU-hours."]}}